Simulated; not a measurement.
{"formula": "NiP2Se6", "space_group": "C2", "property": "Pockels effect", "method": {"name": "r²SCAN perturbation theory for χ⁽²⁾, the Raman tensors and the Born charges, and r²SCAN+rVV10 finite displacements for the vibrations at Γ, in a clamped cell at 0 K and at low optical frequency", "program": "The DFT code, with our own scripts for combining those by Veithen, Gonze and Ghosez's formula", "known_error": "The error of these figures isn't known, since our tests against measurement counted no such run."}, "caution": "Some of these results are doubtful; see the notes after them.", "structure": {"cell": {"a": 6.084, "b": 10.543, "c": 6.838, "beta": 106.07}, "sites": [["Ni", "2a", 0, 0, 0], ["P", "4c", 0.0515, 0.667, 0.1648], ["Se", "4c", 0.2271, 0.8501, 0.245], ["Se", "4c", 0.224, 0.1511, 0.2422], ["Se", "4c", 0.2265, -0.001, 0.7591]], "relaxed_in": "r²SCAN+rVV10", "starting_structure": "a calculated one from the Alexandria database"}, "values": {"largest_r_pm_per_V": null, "largest_n3r_pm_per_V": null, "largest_n3r_over_the_permittivity_along_the_field_pm_per_V": null}, "ground_state": {"method": "r²SCAN+rVV10", "program": "dft", "energy_above_hull_meV_per_atom": 45, "magnetic_order": "none"}, "notes_on_the_results": {"notes": ["This run failed a check, so its figures are only in these notes, as calculated, and aren't given as values. In r²SCAN+rVV10 the gap is only 0.28 eV, under our limit of 0.3 eV, below which a response of third order may be far off. In r²SCAN+rVV10 the least direct gap is only 0.46 eV, under our limit of 0.7 eV, below which a response of third order depends strongly on the gap, and may not be converged.", "The electrons' response keeps r²SCAN's own gap, which is about 0.4 eV on its k-mesh, though a mesh can miss the band edges. The cell is clamped, as above its acoustic resonances, so the part that a piezoelectric strain adds is left out.", "r in pm/V, with its electrons' and its ions' parts in brackets, and x along a, y along b and z normal to both: r₂₂ = +3.87 (+3.31, +0.56), r₆₁ = −1.95 (−1.34, −0.61), r₁₂ = −1.58 (−1.43, −0.15), r₃₂ = +0.89 (+0.66, +0.24), r₅₂ = −0.74 (−0.66, −0.08), r₄₁ = −0.42 (−0.63, +0.20), and the other independent entries are smaller.", "The largest coefficient for any polarisation of the light and direction of the field is 3.87 pm/V, for light polarised along b and a field along b. The clamped permittivity along that field is 22.1.", "Of that coefficient, taken as positive, the electrons give +3.31 pm/V and the ions +0.56. The ions' largest parts come from the vibrations at 147 cm⁻¹ (+0.68 pm/V, with its kinetic energy 85% on Se), 162 cm⁻¹ (+0.56 pm/V, with 95% on Se) and 443 cm⁻¹ (−0.37 pm/V, with 79% on P and 21% on Se).", "The electrons' refractive index n at low frequency is 3.170 for light polarised at θ = 2° from z and φ = 0° from x; 4.358 at θ = 88° from z and φ = 180° from x; 4.500 along b (x lies along a, and z is normal to a and b). A field E changes the refractive index n by −n³rE/2.", "The product n³r reaches 353 pm/V, for about the same light and field as r.", "The ratio of n³r to the clamped permittivity along the field reaches 16.0 pm/V, for light polarised at θ = 90° from z and φ = 93° from x, and a field at θ = 66° from z and φ = 86° from x. There n is 4.499, the clamped permittivity is 20.1, and r is 3.54 pm/V, of which the electrons give +3.02 pm/V and the ions +0.51. The ions' largest parts come from the vibrations at 147 cm⁻¹ (+0.62 pm/V, with its kinetic energy 85% on Se) and 162 cm⁻¹ (+0.51 pm/V, with 95% on Se).", "The remaining notes are on the crystal's structure and ground state.", "In r²SCAN+rVV10, a gap as narrow as this crystal's is often half the real one, or less."]}, "run_times": {"this_property": ["r²SCAN DFPT Raman tensors and χ⁽²⁾ with their ground state (9 atoms, 4×4×4 k-mesh, 294-point k-mesh for the density and further k-points of its own for the field's response): 14 min on 16 vCPUs (Intel Xeon).", "r²SCAN+rVV10 finite-difference Γ-point phonons with their ground state (9 atoms, 180 k-points): 2.2 min on 16 vCPUs (AMD EPYC).", "r²SCAN DFPT permittivity and Born charges with their ground state (9 atoms, 180 k-points, further k-points of its own for the field's response): 57 s on 16 vCPUs (AMD EPYC).", "Together these used 4.7 vCPU-hours."]}}